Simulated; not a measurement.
{"formula": "PbInS2Br", "space_group": "P2_1/m", "property": "band gap", "method": {"name": "HSE06, without phonons or spin–orbit coupling, but for the values that name the coupling", "program": "dft", "known_error": "In our tests on 150 semiconductors to which it gave 1 to 4 eV, HSE06 missed the measured gap by 0.3 eV on average, and was up to about 1 eV too narrow in ionic ones."}, "notes": ["HSE06's band edges were sought on its k-mesh, at points where the ground state's bands lie at or near their edges, and where its own levels pointed to a narrower gap. So a place that symmetry doesn't fix is usually taken from those bands, and is only rough.", "The change that spin–orbit coupling makes to the gap is from HSE06 made self-consistent with it.", "In our tests on five halides of Tl or Pb, HSE06's gap with the coupling was 0.4 to 1.0 eV narrower than the measured one.", "Coordinates of k are in the reciprocal axes of the conventional cell."], "caution": "The crystal's structure or ground state is in some doubt; see the notes after the results.", "structure": {"cell": {"a": 6.385, "b": 5.531, "c": 8.034, "beta": 83.46}, "sites": [["Pb", "2e", 0.2491, 0.25, 0.0908], ["In", "2e", 0.0856, 0.25, 0.642], ["S", "2e", 0.8917, 0.25, 0.9245], ["S", "2e", 0.9475, 0.25, 0.3699], ["Br", "2e", 0.4764, 0.25, 0.6882]], "relaxed_in": "r²SCAN+rVV10", "starting_structure": "a calculated one from the Alexandria database"}, "values": {"band_gap_eV": 2.28, "gap_type": "indirect", "valence_top_at": "near k = (0.04, 0.37, 0.5)", "conduction_bottom_at": "near k = (0.25, 0, −0.06)", "least_direct_gap_eV": 2.59, "least_direct_gap_at": "near k = (0.25, 0, −0.06)", "band_gap_with_spin_orbit_eV": 2.22, "least_direct_gap_with_spin_orbit_eV": 2.5}, "ground_state": {"method": "r²SCAN+rVV10", "program": "dft", "energy_above_hull_meV_per_atom": 87, "band_gap_eV": 1.76, "band_gap_with_spin_orbit_eV": 1.71, "magnetic_order": "none"}, "notes_on_the_results": {"notes": ["The remaining notes are on the crystal's structure and ground state.", "The crystal's relaxation moved far from the starting structure."]}, "run_times": {"this_property": ["HSE06 single point with band energies, 2 runs (10 atoms): 13 s (18 k-points, bands at 2 k-points) and 22 s (36 k-points, bands at 9 k-points) on 16 vCPUs (Intel Xeon).", "HSE06+SOC single point with band energies (10 atoms, 18 k-points, bands at 2 k-points): 93 s on 16 vCPUs (Intel Xeon).", "Together these used 34 vCPU-minutes."]}}